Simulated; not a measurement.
{"formula": "TeSO4", "space_group": "C2/c", "property": "spin–orbit splittings at the band edges", "method": {"name": "r²SCAN with spin–orbit coupling", "program": "dft", "known_error": "In our tests on 11 semiconductors with no atom heavier than tellurium, r²SCAN's split-off energies were typically 5% under the measured ones (in Carrier and Wei, arXiv:cond-mat/0403409), while its gaps are usually too narrow, and its spin splittings have had only one test against measurement (Sakano et al., arXiv:1205.3005)."}, "notes": ["The bands, and so the gap, were made self-consistent with spin–orbit coupling, with no atom moved.", "The crystal has an inversion, which with time reversal keeps every level twofold, so no band's spins are split.", "Coordinates of k are in the reciprocal axes of the conventional cell.", "The remaining notes are on the crystal's structure and ground state.", "The gap in r²SCAN+rVV10 is typically 20 to 30% too narrow, by our tests."], "structure": {"cell": {"a": 7.769, "b": 12.045, "c": 5.235, "beta": 113.85}, "sites": [["Te", "4e", 0, 0.0704, 0.25], ["S", "4e", 0, 0.3994, 0.25], ["O", "8f", 0.091, 0.3349, 0.5028], ["O", "8f", 0.1564, 0.0345, 0.6704]], "relaxed_in": "r²SCAN+rVV10", "starting_structure": "a calculated one from the Alexandria database"}, "values": {"r²SCAN_gap_without_the_coupling_eV": 2.71, "r²SCAN_gap_with_the_coupling_eV": 2.71, "valence_top_at": "zone-boundary point k = (0, 1, 0)", "conduction_bottom_at": "near k = (0.18, 0, −0.28)", "valence_spin_splitting_meV": 0, "valence_spin_splitting_coefficient_α_eV_Å": 0, "conduction_spin_splitting_meV": 0, "conduction_spin_splitting_coefficient_α_eV_Å": 0}, "ground_state": {"method": "r²SCAN+rVV10", "program": "dft", "energy_above_hull_meV_per_atom": 163, "magnetic_order": "none"}, "notes_on_the_results": {"notes": ["Without the coupling, neither edge is a threefold level that lies clear of the other bands, so no split-off energy is given.", "The remaining notes are on the crystal's structure and ground state.", "Another structure of this formula, one built by analogy with a form of TeSeO₄, in space group Ima2, whose strongest bonds, judged by their lengths, form a three-dimensional network, lies 72 meV per atom below the crystal."]}, "run_times": {"this_property": ["r²SCAN single point, 2 runs (12 atoms): 7 s (45 k-points) and 20 s (200 k-points) on 4 vCPUs (AMD EPYC).", "r²SCAN single point with band energies (12 atoms, 45 k-points, bands at 93 k-points): 8 s on 16 vCPUs (AMD EPYC).", "r²SCAN single point with band energies, 2 runs (12 atoms, 45 k-points): 9 s (bands at 10 k-points) and 12 s (bands at 30 k-points) on 4 vCPUs (AMD EPYC).", "r²SCAN+SOC single point with band energies (12 atoms, 45 k-points, with a search for the band edges over many further k-points): 13 s on 16 vCPUs (AMD EPYC).", "Together these used 8.8 vCPU-minutes."]}}